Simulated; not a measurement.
{"material": "amorphous Al₇₅Si₂₅ oxynitride with 11% N", "family": "silicate glasses and oxynitrides", "design": {"base": "Al", "second": "Si", "second_percent": 25, "third": null, "third_percent": 0, "fourth": null, "fourth_percent": 0, "nitrogen": 11}, "nominal_atomic_percent": {"Al": 29.52, "N": 6.67, "O": 53.96, "Si": 9.84}, "method": "One cell of this glass, which learned potentials quenched from the melt and DFT then relaxed. One cell's values scatter about the glass's. Springs kept the hot anions from pairing. So fast a quench leaves more disorder than a real glass has, and the composition may really crystallise or unmix. VASP then calculated the cells in r²SCAN+rVV10 at one k-point, without spin. A cell counts as relaxed if no force is over 0.15 eV/Å. A learned potential proposes how the ions follow a strain or a field, and directions in which it slides are pinned. That can leave one cell's modulus a fifth too high. The moduli are Voigt's averages, an upper bound. Neighbours are counted within 1.32 times the cation's usual distance to its three nearest anions, and their means are over the cations. The mean bond length averages each kind of bond's median. The formation energy is from the elements' crystals and molecules, whose runs had their own cutoff and k-meshes, with no correction. The electrons' responses are plain r²SCAN's. The spectrum is of independent electrons on a finer mesh, with the empty bands raised by HSE06's shift. Tauc's line is fitted where α is 30,000 to 200,000 per cm, and no gap is given where it ends well below the cells' lowest transitions. The index is at 633 nm, from ε∞ in a finite field, with that spectrum's dispersion.", "check_against_measurements": {"summary": "Against measurements on dense films and bulk glasses of oxides and oxynitrides, this method's mean error, and its root-mean-square error in a change, were: density 1% low and 5% (45 cases); Young's modulus 18% low and 21% (29 cases); index 1% high and 3% (34 cases); dielectric constant κ 3% low and 37% (76 cases); Tauc gap 13% low and 23% (31 cases, and 1 with no value). Over amorphous materials of all sorts, they were 1% high and 2% for 50 bond lengths, and 1% high and 13% for 53 coordination numbers. No formation energy or thermal conductivity was compared.", "properties": {"density": {"bar": "met", "least_change_taken_as_resolved": "12%"}, "Young's modulus": {"bar": "missed, with an error in a change of 21% (23% among films), against a bar of 11% and 64% for predicting no change", "least_change_taken_as_resolved": "26%"}, "refractive index": {"bar": "missed, with an error in a change of 4.1% among films, against a bar of 3.5% and 19% for predicting no change", "least_change_taken_as_resolved": "7%"}, "dielectric constant κ": {"bar": "missed, with an error in a change of 37% (45% among films), against a bar of 15% and 90% for predicting no change", "least_change_taken_as_resolved": "57%"}, "Tauc gap": {"bar": "missed, with an error in a change of 23%, against a bar of 9% and 39% for predicting no change", "least_change_taken_as_resolved": "26%"}, "mean bond length": {"bar": "missed, with an error in a change of 2.7% among films, against a bar of 2% and 22% for predicting no change", "least_change_taken_as_resolved": "4%"}, "mean coordination number": {"bar": "missed, with an error in a change of 13% (15% among films), against a bar of 10% and 69% for predicting no change", "least_change_taken_as_resolved": "17%"}}}, "atoms_in_the_cell": {"Al": 29, "N": 7, "O": 53, "Si": 10}, "density_g_per_cm3": 2.934, "youngs_modulus_gpa": 144.074, "mean_coordination": 4.333, "mean_bond_length_angstrom": 1.77, "formation_energy_ev_per_atom": -2.882, "static_dielectric_constant": 7.786, "refractive_index": 1.678, "tauc_gap_ev": 5.31, "bulk_modulus_gpa": 105.867, "shear_modulus_gpa": 56.58, "electronic_dielectric_constant": 2.768, "hse06_gap_between_levels_at_gamma_ev": 4.51, "failures": [], "structure_from_the_learned_potential": {"cubic_cell_side_angstrom": 10.449, "positions_angstrom": {"Al": [[5.207, 2.705, 8.608], [0.333, 7.243, 9.956], [8.248, 6.549, 1.403], [6.298, 5.599, 4.633], [8.501, 6.37, 8.744], [6.453, 5.025, 7.865], [1.93, 9.084, 8.781], [0.193, 8.484, 5.877], [8.254, 1.33, 0.295], [0.165, 7.955, 2.803], [5.783, 7.282, 10.199], [2.916, 7.84, 0.861], [9.356, 3.395, 7.576], [9.419, 2.425, 4.518], [4.363, 5.418, 6.287], [1.828, 3.769, 7.845], [4.386, 10.087, 9.445], [7.502, 7.944, 3.78], [3.049, 0.704, 7.306], [1.319, 5.531, 2.169], [6.859, 9.23, 1.142], [10.065, 9.962, 0.408], [3.306, 5.876, 9.256], [1.02, 0.05, 3.412], [10.209, 0.141, 8.317], [3.351, 7.95, 6.837], [2.034, 2.167, 5.148], [9.597, 5.338, 4.594], [1.198, 3.265, 10.356]], "N": [[3.666, 9.385, 7.872], [2.747, 0.382, 2.841], [4.753, 4.634, 4.62], [2.878, 9.603, 0.12], [0.421, 4.4, 1.084], [0.173, 9.001, 9.461], [1.513, 7.953, 7.009]], "O": [[7.1, 10.215, 7.239], [8.03, 1.425, 4.104], [4.213, 6.674, 0.111], [0.312, 6.196, 3.468], [1.718, 5.14, 6.788], [6.161, 5.86, 6.369], [6.688, 1.603, 1.74], [10.103, 6.645, 5.875], [3.555, 7.885, 2.528], [1.903, 1.784, 0.556], [7.961, 5.959, 4.248], [7.964, 8.661, 5.243], [5.853, 7.193, 3.815], [4.446, 1.029, 0.812], [0.484, 1.416, 4.503], [9.628, 9.622, 6.816], [9.102, 6.819, 10.382], [3.12, 0.745, 5.411], [8.846, 7.769, 2.584], [1.441, 0.286, 7.908], [2.527, 4.261, 9.414], [4.186, 1.296, 8.593], [8.961, 1.627, 7.512], [1.151, 7.257, 1.379], [2.095, 7.174, 9.585], [4.458, 9.274, 4.506], [2.376, 2.488, 6.844], [7.116, 1.245, 9.429], [8.315, 10.04, 0.764], [0.65, 8.948, 4.27], [9.598, 3.822, 3.446], [2.978, 5.25, 2.467], [4.636, 3.268, 2.289], [6.756, 7.452, 1.216], [6.821, 9.671, 2.889], [3.701, 7.068, 5.288], [10.357, 6.211, 8.438], [8.144, 4.864, 1.593], [9.088, 2.388, 1.362], [0.33, 3.307, 8.65], [8.072, 7.759, 7.772], [9.82, 0.98, 9.857], [3.863, 6.478, 7.692], [6.658, 6.187, 9.195], [5.328, 1.13, 3.904], [0.263, 9.741, 2.018], [9.603, 3.71, 5.826], [2.518, 3.266, 3.981], [5.73, 9.12, 10.186], [6.451, 2.442, 7.332], [8.198, 4.643, 8.075], [5.56, 3.207, 10.256], [4.809, 4.274, 7.876]], "Si": [[0.781, 6.425, 7.075], [3.944, 0.279, 4.052], [9.413, 3.884, 1.782], [6.791, 0.858, 3.261], [4.303, 7.775, 3.92], [5.302, 2.395, 1.149], [3.742, 4.136, 3.369], [7.386, 1.244, 7.836], [8.07, 8.992, 6.794], [2.858, 0.589, 1.108]]}}, "structure_relaxed_by_dft": {"cubic_cell_side_angstrom": 10.437, "positions_angstrom": {"Al": [[5.195, 2.701, 8.585], [0.335, 7.231, 9.951], [8.235, 6.536, 1.4], [6.293, 5.587, 4.625], [8.497, 6.364, 8.736], [6.442, 5.04, 7.857], [1.928, 9.065, 8.763], [0.194, 8.477, 5.872], [8.235, 1.328, 0.298], [0.169, 7.949, 2.798], [5.776, 7.278, 10.199], [2.91, 7.833, 0.854], [9.348, 3.396, 7.575], [9.402, 2.431, 4.526], [4.357, 5.406, 6.271], [1.839, 3.762, 7.841], [4.385, 10.084, 9.444], [7.511, 7.896, 3.783], [3.052, 0.688, 7.293], [1.32, 5.528, 2.17], [6.847, 9.222, 1.155], [10.044, 9.949, 0.402], [3.307, 5.872, 9.252], [1.007, 0.056, 3.409], [10.208, 0.136, 8.314], [3.355, 7.938, 6.828], [2.019, 2.167, 5.151], [9.596, 5.335, 4.595], [1.191, 3.266, 10.347]], "N": [[3.68, 9.369, 7.865], [2.737, 0.391, 2.832], [4.758, 4.617, 4.61], [2.873, 9.59, 0.115], [0.416, 4.4, 1.086], [0.168, 8.985, 9.443], [1.516, 7.944, 7.007]], "O": [[7.09, 10.2, 7.215], [8.005, 1.445, 4.119], [4.209, 6.669, 0.122], [0.317, 6.193, 3.468], [1.72, 5.124, 6.774], [6.154, 5.863, 6.358], [6.676, 1.604, 1.737], [10.096, 6.639, 5.868], [3.553, 7.885, 2.517], [1.899, 1.783, 0.543], [7.957, 5.964, 4.25], [7.989, 8.654, 5.224], [5.851, 7.184, 3.816], [4.44, 1.02, 0.793], [0.474, 1.42, 4.5], [9.626, 9.618, 6.818], [9.094, 6.806, 10.372], [3.089, 0.728, 5.404], [8.841, 7.758, 2.577], [1.447, 0.275, 7.894], [2.53, 4.261, 9.409], [4.176, 1.295, 8.581], [8.955, 1.632, 7.488], [1.15, 7.253, 1.377], [2.094, 7.161, 9.579], [4.454, 9.266, 4.503], [2.381, 2.48, 6.842], [7.108, 1.241, 9.407], [8.302, 10.028, 0.768], [0.652, 8.941, 4.264], [9.585, 3.822, 3.451], [2.98, 5.253, 2.47], [4.602, 3.248, 2.273], [6.746, 7.442, 1.229], [6.807, 9.669, 2.897], [3.699, 7.05, 5.278], [10.351, 6.195, 8.43], [8.125, 4.851, 1.594], [9.071, 2.378, 1.37], [0.336, 3.306, 8.646], [8.072, 7.748, 7.759], [9.798, 0.981, 9.84], [3.852, 6.463, 7.682], [6.653, 6.191, 9.188], [5.307, 1.142, 3.909], [0.264, 9.736, 2.009], [9.605, 3.72, 5.828], [2.502, 3.266, 3.982], [5.726, 9.11, 10.179], [6.434, 2.431, 7.306], [8.185, 4.639, 8.07], [5.558, 3.206, 10.231], [4.809, 4.266, 7.845]], "Si": [[0.788, 6.416, 7.066], [3.927, 0.279, 4.046], [9.403, 3.875, 1.786], [6.774, 0.866, 3.266], [4.302, 7.766, 3.911], [5.294, 2.39, 1.138], [3.737, 4.126, 3.368], [7.38, 1.242, 7.813], [8.071, 8.982, 6.779], [2.848, 0.583, 1.1]]}}, "run_times": ["melt and quench on the learned potential PET-MAD-S 1.6 (with VASP's single points, to correct its pressure), 6 runs (99 to 104 atoms): 6,031 to 8,947 s each on 4 vCPUs (AMD EPYC).", "r²SCAN+rVV10 relaxation in VASP, 6 runs (99 to 104 atoms): 223 to 362 s each on 16 vCPUs (AMD EPYC, Intel Xeon).", "r²SCAN response to a field in VASP, 4 runs (99 to 104 atoms): 355 to 1,108 s each on 16 vCPUs (AMD EPYC, Intel Xeon).", "r²SCAN+rVV10 force constants in VASP, 4 runs (99 to 104 atoms): 479 to 690 s each on 16 vCPUs (AMD EPYC).", "r²SCAN+rVV10 elastic constants in VASP, 6 runs (99 to 104 atoms): 486 to 830 s each on 16 vCPUs (AMD EPYC, Intel Xeon).", "HSE06 levels in VASP, 4 runs (99 to 104 atoms): 98 to 134 s each on 16 vCPUs (AMD EPYC).", "r²SCAN optical spectrum in VASP, 4 runs (99 to 104 atoms): 293 to 528 s each on 16 vCPUs (AMD EPYC, Intel Xeon)."]}